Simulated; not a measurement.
{"formula": "Gd3ScO6", "space_group": "Cmc2_1", "property": "refractive index and optical absorption", "method": {"name": "r²SCAN by independent particles, moved to HSE06's gap, without excitons, local fields, phonons or spin–orbit coupling", "program": "dft", "known_error": "We have no test on magnets, and in our tests on 54 other crystals with direct gaps over 1.2 eV, it missed the refractive index measured below the gap by 3% on average."}, "notes": ["In a magnet one shift for all transitions is crude, and those within an ion's own shell, which colour many such crystals, are missing. r²SCAN misplaces the f levels of Gd, so the transitions from or to them are unreliable.", "Coordinates of k are in the reciprocal axes of the conventional cell.", "The remaining notes are on the crystal's structure and ground state.", "The gap in r²SCAN is typically 20 to 30% too narrow, by our tests.", "r²SCAN can choose the wrong magnetic order, or give one to a crystal that really has none."], "caution": "The crystal's structure or ground state is in some doubt; see the notes after the results.", "structure": {"cell": {"a": 9.063, "b": 11.091, "c": 5.597}, "sites": [["Gd", "4a", 0, 0.1033, 0], ["Gd", "8b", 0.1993, 0.3877, 0.0514], ["Sc", "4a", 0, 0.3392, 0.5671], ["O", "4a", 0, 0.2777, 0.2264], ["O", "4a", 0, 0.4827, 0.8234], ["O", "8b", 0.1548, 0.25, 0.7412], ["O", "8b", 0.1599, 0.0135, 0.2743]], "relaxed_in": "r²SCAN", "starting_structure": "a calculated one from the Open Quantum Materials Database"}, "values": {"refractive_index_at_long_wavelengths": 2.01, "electronic_permittivity": 4.03, "refractive_index_at_589_nm": 2.04, "refractive_index_at_589_nm_by_polarisation": {"along a": 2.04, "along b": 2.02, "along c": 2.07}, "birefringence_at_long_wavelengths": 0.039, "birefringence_at_589_nm": 0.042, "abbe_number": 40, "onset_of_direct_absorption_at_1_per_μm_eV": 5.5, "onset_above_band_gap_eV": 0.27, "onset_of_direct_absorption_at_10_per_μm_eV": 6.08, "direct_absorption_at_589_nm_per_μm": 0, "efficiency_of_an_ideal_solar_cell_0.5_μm_thick_by_direct_absorption_percent": 0.0}, "ground_state": {"method": "r²SCAN", "program": "dft", "energy_above_hull_meV_per_atom": 58, "magnetic_order": "antiferromagnetic", "kind_of_order_is_decided_in_this_method": false}, "notes_on_the_results": {"notes": ["Every transition is moved up by 1.18 eV, which makes the least direct gap 5.23 eV, as in HSE06. That is also its band gap.", "The transition across r²SCAN's least direct gap, at the zone-boundary point k = (0, 1, 0), is forbidden or nearly so: its Kane energy 2|p|²/m is under 0.01 eV. The first transition at that point whose mean Kane energy is 1 eV or more lies 1.87 eV higher.", "Some polarisation reaches 1 per μm at 5.40 eV, and at 5.57 eV all of them do, a spread of 0.17 eV. By axis, it is first reached at 5.57 eV along a, 5.40 eV along b and 5.55 eV along c.", "Up to 12 eV, the mean ε₂, smoothed, has a peak of 5.6 at 10.2 eV.", "The onsets share the error of HSE06's gap. In our tests on crystals other than halides to which it gave 4 to 6 eV, HSE06 missed 14 measured band gaps by 0.4 eV on average, nearly always too narrow, and 28 edges of absorption by as much, either way.", "The remaining notes are on the crystal's structure and ground state.", "The crystal lies 58 meV per atom above another structure of this formula, one built by analogy with a form of Ho₃ScO₆, in space group R-3.", "The magnetic order is undecided, since the lowest states are too close to rank with confidence.", "The gap depends on the order: in r²SCAN and on the same k-points, another state, with a net moment of 7.0 μB per formula unit, has a gap that is 0.08 eV narrower."]}, "run_times": {"this_property": ["HSE06 single point with band energies (20 atoms, 16 k-points, bands at 1 k-point, spin-polarised): 2.5 min on 16 vCPUs (Intel Xeon).", "r²SCAN single point with independent-particle optics, 2 runs (20 atoms, 128 k-points, spin-polarised): 2.1 min (1 k-point for the optics, 117 empty bands) and 17 min (143 empty bands) on 16 vCPUs (AMD EPYC).", "Together these used 5.7 vCPU-hours."]}}